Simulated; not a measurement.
{"formula": "Ca2AuSi2", "space_group": "C2/m", "property": "electric field gradients and quadrupole couplings", "method": {"name": "r²SCAN", "program": "dft", "known_error": "These runs use's own PAW data, which differ from the ground state's."}, "notes": ["The gradients are for atoms at rest. Vzz is the tensor's principal value of largest size. A coupling is the size of eQVzz/h, for the isotope's tabulated quadrupole moment Q (Stone, IAEA, INDC(NDS)-0833, 2021). A site's number counts its element's sites in the structure's order.", "Spin–orbit coupling is left out, which can move the gradients at and beside Au. In our tests it moved some heavy elements' by next to nothing, and Bi's in Bi₂Se₃ by over half."], "caution": "Some of these results are doubtful; see the notes after them.", "structure": {"cell": {"a": 10.812, "b": 4.36, "c": 11.019, "beta": 120.83}, "sites": [["Ca", "4i", 0.047, 0, 0.34], ["Ca", "4i", 0.1953, 0, 0.1003], ["Au", "4i", 0.2497, 0, 0.676], ["Si", "4i", 0.3763, 0, 0.4254], ["Si", "4i", 0.4943, 0, 0.1068]], "relaxed_in": "r²SCAN", "starting_structure": "a calculated one from the Alexandria database"}, "values": {"sites": {"Ca1": {"Vzz_1e21_V_per_m2": -0.7, "asymmetry": 0.0, "isotope": "43Ca", "quadrupole_coupling_size_MHz": 0.686, "highest_NQR_line_MHz": 0.147}, "Ca2": {"Vzz_1e21_V_per_m2": -0.96, "asymmetry": 0.13, "isotope": "43Ca", "quadrupole_coupling_size_MHz": 0.948, "highest_NQR_line_MHz": 0.203}, "Au": {"Vzz_1e21_V_per_m2": 50.4, "asymmetry": 0.04, "Vzz_axis": "at 90° to its shortest bond (to Si)", "isotope": "197Au", "quadrupole_coupling_size_MHz": 667, "highest_NQR_line_MHz": 333}, "Si1": {"Vzz_1e21_V_per_m2": 2.03, "asymmetry": 0.28}, "Si2": {"Vzz_1e21_V_per_m2": 1.77, "asymmetry": 0.31}}}, "ground_state": {"method": "r²SCAN", "program": "dft", "energy_above_hull_meV_per_atom": 18, "magnetic_order": "none"}, "notes_on_the_results": {"notes": ["By Löwdin's projections in the DFT code, Au's d orbitals hold 9.58 electrons, and dxy + dx²−y² − (dxz + dyz)/2 − dz² is −0.07, with z along the axis of Vzz. These counts move charge from anions to cations, so they compare only between sites with like neighbours, and to about 0.03 electron. A positive imbalance makes Vzz more positive, but uneven p orbitals, which aren't counted, often outweigh it.", "The gradient at Au is less sure than the known error says. Those of linear gold(I) were 11 to 38% too small, and those of square-planar gold(III) up to 1.9 mm/s off, most of all where the measured one is near zero.", "At Ca1, Ca2, Si1 and Si2, a coarser mesh of k-points may change the gradient by up to a quarter, or by 0.04 × 10²¹ V/m² where it is small."]}, "run_times": {"this_property": ["r²SCAN single point with electric field gradients (10 atoms, 2,304 k-points): 50 s on 16 vCPUs (Intel Xeon).", "r²SCAN single point with electric field gradients on a coarser k-mesh as a check (10 atoms, 960 k-points): 81 s on 4 vCPUs (Intel Xeon).", "r²SCAN single point (10 atoms, 450 k-points): 8 s on 16 vCPUs (AMD EPYC).", "Together these used 21 vCPU-minutes."]}}